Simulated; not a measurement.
{"formula": "RhIn6Bi2", "space_group": "P-62m", "property": "Bader charges", "method": {"name": "r²SCAN+rVV10, with Bader's analysis of the density", "program": "our DFT code", "known_error": "In our tests on over 100 crystals, our DFT code's and VASP's mean charges of an element differed by 0.01 e in the median, and by about 0.3 e at most, in perchlorates, where our DFT code's match a calculation with all the electrons."}, "notes": ["Sites are numbered by element in the order of the structure's list, and are given only where an element's atoms differ by 0.05 e or more.", "A Bader charge is not an oxidation state: in a salt it's usually smaller, and in an alloy it also counts how the atoms share the space.", "Our own script averages the atoms' charges, and gives any maximum of the density on a bond between two like atoms of a non-metal or metalloid to those atoms.", "Electrons between the atoms, as in an electride, count as an atom's unless the density has a maximum there.", "The values leave out spin–orbit coupling."], "values": {"mean_charges_e": {"Rh": -1.0, "In": 0.29, "Bi": -0.37}, "charges_of_unlike_sites_e": {"In1": 0.26, "In2": 0.32}, "mean_basin_volumes_Å3": {"Rh": 21.2, "In": 23.8, "Bi": 32.8}}, "structure": {"cell": {"a": 7.919, "c": 4.228}, "sites": [["Rh", "1a", 0, 0, 0], ["In", "3f", 0.355, 0, 0], ["In", "3g", 0.7683, 0, 0.5], ["Bi", "2d", "1/3", "2/3", 0.5]], "relaxed_in": "r²SCAN+rVV10", "starting_structure": "a calculated one from the Alexandria database"}, "ground_state": {"method": "r²SCAN+rVV10", "program": "our DFT code", "energy_above_hull_meV_per_atom": 77, "magnetic_order": "none"}, "run_times": {"this_property": ["Our DFT code, r²SCAN+rVV10 single point with Bader charges (9 atoms, 588 k-points): 44 s on 4 vCPUs (AMD EPYC)."]}}